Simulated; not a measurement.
{"formula": "FeNi9Ga2", "space_group": "P4/mmm", "property": "magnetic ground state among collinear orders", "method": {"name": "r²SCAN", "program": "dft", "known_error": "On metals of V to Ni other than oxides and halides in our tests, it told rightly whether a magnet has a net moment or is an antiferromagnet in 82 of 96, made strong magnets' net moments 14% too large on average, and gave moments to 13 of 22 that have no magnetic order. Its competing phases and elements may have used any of our builds. Put on one zero, their energies agreed within 0.13 meV per atom in nine of ten, but about one magnetic run in fifty ended in another state."}, "notes": ["The moments are spins alone, and a site's is that within a sphere whose radius is about 0.4 of its atom's shortest bond.", "A label such as Ni1 counts that element's sites, in the structure's order.", "Moments that are too large can reverse the polarisation's sign, as they do in iron.", "In our tests r²SCAN made most magnetic metals' net moments too large, a few by over half. A weak moment can be several times too large, and even a large one may not be real."], "caution": "Some of these results are doubtful; see the notes after them.", "structure": {"cell": {"a": 3.534, "c": 10.573}, "sites": [["Fe", "1a", 0, 0, 0], ["Ni", "1c", 0.5, 0.5, 0], ["Ni", "2e", 0, 0.5, 0.5], ["Ni", "2h", 0.5, 0.5, 0.3327], ["Ni", "4i", 0, 0.5, 0.1633], ["Ga", "2g", 0, 0, 0.3329]], "relaxed_in": "r²SCAN", "starting_structure": "a calculated one from the Materials Project"}, "values": {"magnetic_order": "ferromagnetic", "kind_of_order_is_decided_in_this_method": true, "net_moment_μB_per_formula_unit": 7.3, "magnetisation_T": 0.64, "site_moments_μB": {"Fe": 3.19, "Ni1": 0.75, "Ni2": 0.35, "Ni3": 0.4, "Ni4": 0.64, "Ga": -0.03}, "spin_polarisation_at_fermi_level_percent": -47, "list_of_orders": [{"order": "parallel spins", "energy_meV_per_magnetic_atom": 0}, {"order": "spins opposed in none of the Fe–Fe pairs at 3.53 Å, none at 5.00 Å and half at 10.57 Å", "energy_meV_per_magnetic_atom": 7.1}, {"order": "spins opposed in none of the Fe–Fe pairs at 3.53 Å, none at 5.00 Å and all at 10.57 Å", "energy_meV_per_magnetic_atom": 14.0}, {"order": "spins opposed in half of the Fe–Fe pairs at 3.53 Å, half at 5.00 Å and all at 10.57 Å", "energy_meV_per_magnetic_atom": 71}, {"order": "spins opposed in all of the Fe–Fe pairs at 3.53 Å, none at 5.00 Å and all at 10.57 Å", "energy_meV_per_magnetic_atom": 80}]}, "ground_state": {"method": "r²SCAN", "program": "dft", "energy_above_hull_meV_per_atom": 0}, "notes_on_the_results": {"notes": ["By their coarse meshes of k-points, the list's energies can be several meV off.", "The polarisation is averaged over about 0.1 eV, and is negative since it favours the minority spin.", "This is the lowest state found from ten collinear starts. The list's distances and energies, per magnetic atom, are from rougher runs with fewer k-points, on the structure relaxed from parallel spins. With the two compared states relaxed and with the full k-points, the best other state of short period (spins opposed in none of the pairs at 3.53 Å, none at 5.00 Å and all at 10.57 Å) lies 13.9 meV per magnetic atom higher. An order that turns over less often, as with two layers up and two down, or unevenly, as with one spin in four, lies closer to parallel spins, at +7.1 meV per magnetic atom in the rougher runs, but isn't counted as the best other state. The list leaves out further states, from +73 up. The atoms that count as magnetic here are all of the Fe and 5/9 of the Ni."]}}